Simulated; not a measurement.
{"formula": "La5CoSi2", "space_group": "Pbam", "property": "electric field gradients and quadrupole couplings", "method": {"name": "r²SCAN", "program": "dft", "known_error": "In our tests on 74 crystals, 83 quadrupole couplings of various elements lay typically 10% from the measured ones, and within 25% four times in five, though small ones can be far off."}, "notes": ["The gradients are for atoms at rest. Vzz is the tensor's principal value of largest size. A coupling is the size of eQVzz/h, for the isotope's tabulated quadrupole moment Q (Stone, IAEA, INDC(NDS)-0833, 2021). A site's number counts its element's sites in the structure's order.", "At La1, La2, La3 and Si, a coarser mesh of k-points may change the gradient by up to a quarter, or by 0.04 × 10²¹ V/m² where it is small."], "values": {"sites": {"La1": {"Vzz_1e21_V_per_m2": 25.2, "asymmetry": 0.24, "isotope": "139La", "quadrupole_coupling_size_MHz": 125, "highest_NQR_line_MHz": 26.7}, "La2": {"Vzz_1e21_V_per_m2": 22.3, "asymmetry": 0.11, "isotope": "139La", "quadrupole_coupling_size_MHz": 111, "highest_NQR_line_MHz": 23.8}, "La3": {"Vzz_1e21_V_per_m2": -8.82, "asymmetry": 0.01, "isotope": "139La", "quadrupole_coupling_size_MHz": 43.9, "highest_NQR_line_MHz": 9.41}, "Co": {"Vzz_1e21_V_per_m2": 13.6, "asymmetry": 0.1, "Vzz_axis": "towards a neighbouring La", "isotope": "59Co", "quadrupole_coupling_size_MHz": 138, "highest_NQR_line_MHz": 29.6}, "Si": {"Vzz_1e21_V_per_m2": 1.21, "asymmetry": 0.7}}}, "structure": {"cell": {"a": 8.042, "b": 11.949, "c": 4.676}, "sites": [["La", "2a", 0, 0, 0], ["La", "4g", 0.124, 0.3044, 0], ["La", "4h", 0.1999, 0.5712, 0.5], ["Co", "2c", 0, 0.5, 0], ["Si", "4h", 0.0861, 0.8314, 0.5]], "relaxed_in": "r²SCAN", "starting_structure": "a guess, made by putting other elements into another crystal's structure, and relaxing or resizing it with learned potentials"}, "ground_state": {"method": "r²SCAN", "program": "dft", "energy_above_hull_meV_per_atom": 0, "magnetic_order": "none"}, "notes_on_the_results": {"notes": ["Among the atoms of Co, Vzz lies along 2 different directions.", "By Löwdin's projections, Co's d orbitals hold 7.95 electrons, and dxy + dx²−y² − (dxz + dyz)/2 − dz² is +0.10, with z along the axis of Vzz. These counts move charge from anions to cations, so they compare only between sites with like neighbours, and to about 0.03 electron. A positive imbalance makes Vzz more positive, but uneven p orbitals, which aren't counted, often outweigh it."]}, "run_times": {"this_property": ["r²SCAN single point with electric field gradients, 2 runs (16 atoms): 18 s (192 k-points) and 33 s (432 k-points) on 16 vCPUs (AMD EPYC).", "r²SCAN single point (16 atoms, 192 k-points): 27 s on 16 vCPUs (AMD EPYC).", "Together these used 21 vCPU-minutes."]}}